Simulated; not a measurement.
{"formula": "Zr6NiTe2", "space_group": "P-62m", "property": "optical response and colour of a metal", "method": {"name": "r²SCAN", "program": "dft", "known_error": "In our tests on 21 metals, its reflectance near 633 nm missed the measured one by 4 percentage points in the median, but by 19 to 28 in copper, TiN and AuAl₂, and in an earlier test by 38 in VN."}, "notes": ["The spectrum is that of independent particles, without local fields or spin–orbit coupling. The free electrons' damping isn't calculated, but taken as 0.1 eV. The transitions between bands are smeared by 0.1 eV, and their lifetimes, which would smooth peaks and dips, are left out.", "A reflectance is a flat surface's at normal incidence, and the colour is that of its mirror reflection in daylight. They and ε are means over polarisations. The film is free-standing and has that mean ε, and the sunlight is AM1.5G. The sphere is far smaller than the wavelength, and a value for a range is a mean over photon energy.", "The lowest plasmon is taken as the first energy at which ε₁ rises through zero with an ε₂ under 2, or under 5 if that zero is sharp. The strongest peak of energy loss can lie far higher. Over 8 eV ε₁ often grazes zero, so the plasmon can be many eV wide, and another zero could have counted. Its energy hasn't been tested against measurement."], "caution": "Some of these results are doubtful; see the notes after them.", "values": {"unscreened_plasma_energy_of_free_electrons_eV": 2.82, "least_unscreened_plasma_energy_over_polarisations_eV": 1.04, "polarisation_of_plasmon_and_onset": "along c", "lowest_plasmon_eV": 17.76, "interband_onset_eV": null, "reflectance_percent": {"450 nm": 47, "550 nm": 54, "633 nm": 53, "650 nm": 53}, "permittivity_at_633_nm": {"ε1": 2.9, "ε2": 21}, "interband_ε2": {"0.5 eV": 48, "0.75 eV": 43, "1 eV": 36, "1.25 eV": 37, "1.5 eV": 27, "2 eV": 21, "3 eV": 16, "5 eV": 9.4}, "colour_CIELAB": {"L*": 78, "a*": -1, "b*": 6, "C*": 6}, "sunlight_absorbed_by_an_opaque_piece_percent": 44, "daylight_through_a_10_nm_film_percent": 23, "width_of_hyperbolic_range_eV": 0.0, "absorption_of_a_small_sphere_in_water_um2_per_um3": {"400 to 700 nm": 14, "700 to 1350 nm": 4.6}, "mean_interband_ε2_from_800_to_2500_nm": 38}, "structure": {"cell": {"a": 7.709, "c": 3.717}, "sites": [["Zr", "3f", 0.407, 0, 0], ["Zr", "3g", 0.7621, 0, 0.5], ["Ni", "1a", 0, 0, 0], ["Te", "2d", "1/3", "2/3", 0.5]], "relaxed_in": "r²SCAN", "starting_structure": "a calculated one from the Materials Project"}, "ground_state": {"method": "r²SCAN", "program": "dft", "energy_above_hull_meV_per_atom": 0, "magnetic_order": "none"}, "notes_on_the_results": {"notes": ["The free electrons' plasma energy is 2.82 eV (1.0 across c and 4.7 along c). The plasmon is given for light polarised along c, where the crystal conducts best. That polarisation's ε₁ first rises through zero at 0.99 eV, but with an ε₂ of 27 that is too damped to count as a plasmon. The lowest zero that is sharp, or has little loss, is the plasmon at 17.76 eV.", "For light polarised along c, the ε₂ of the transitions between bands is already over 1 at 0.3 eV, the lowest energy that is looked at, so no onset is given. A clear window, in which it stays under 1 just above the plasmon, is looked for only where the plasmon lies under 5 eV.", "At 633 nm, by axis, ε is 6.0 + 21i across c and −3.2 + 21i along c. Depending on the polarisation, it reflects 50% across c and 58% along c, a contrast of 7 points by the unrounded values.", "The absorption of a small sphere of it in water has no strong, clear peak between 0.5 and 5 eV, but rises to 54 μm² per μm³ by 5 eV. The sphere's plasmon needs ε₁ near −3.5 and a small ε₂.", "From 1.33 eV to 2.51 eV, ε₁ is negative for one polarisation and positive for another, and that is the widest of several such stretches. But to count as hyperbolic it has to be larger in size than ε₂ in both, and no such range is 0.05 eV wide. Within that stretch it comes nearest at 2.10 eV, where ε is 5.9 + 22i across c and −4.9 + 19i along c.", "Its free electrons move almost only along one direction. Such a metal often opens a gap by a Peierls distortion, which needs a larger cell or less symmetry than the relaxation allows."]}, "run_times": {"this_property": ["r²SCAN single point with independent-particle optics (9 atoms, 432 k-points, 90 empty bands): 54 min on 4 vCPUs (AMD EPYC)."]}}